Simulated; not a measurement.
{"material": "amorphous Ti₀.₆Ge₀.₄O₂ on GaN", "family": "amorphous insulators on GaN and silicon carbide", "design": {"channel": "GaN", "host": "Ti", "guest": "Ge", "share": 0.4, "nitrogen": 0}, "what": "one cell of amorphous Ti₀.₆Ge₀.₄O₂", "formula": "Ti21Ge14O70", "method": "Quenched from the melt with the learned potential PET-MAD, which also gave the vibrations, and relaxed with its cell in r²SCAN (our DFT code). The gap with vibrations is from one snapshot, so its difference from the gap at rest is noisy. A gap is at Γ. It passes over one filled level for every 20 anions, and up to as many empty ones that are spread over fewer than ten atoms. The optical permittivity is from r²SCAN in VASP.", "check_against_measurements": {"summary": "Barriers for holes were compared with 18 photoemission values from three groups, mostly of simple oxides on GaN. A change of insulator within one group's values was 0.63 eV off, against 1.03 eV for predicting no change, but among the metal oxides alone it was hardly better than predicting no change. Barriers for electrons failed the same check (1.6 eV off, no better than no change), and oxynitrides, the interface's own dipole and the other properties are unchecked.", "properties": {"barrier for holes": {"bar": "missed, with an error in a change of 0.63 eV, where 0.5 was allowed and predicting no change gives 1.03", "least_change_taken_as_resolved": "0.65 eV"}}, "failed": {"barrier for electrons": "an error in a change of 1.63 eV, against a bar of 0.50 and 1.60 for predicting no change"}}, "known_limit": "Against 12 measured cases on GaN and SiC, ten of this method's conduction edges were within about 0.8 eV, as often high as low. MgO's was about 3 eV too low, and that of an oxide of Al and Ti 1.5 eV too high. So a change in the barrier for electrons between insulators was no better than predicting none.", "caveats": ["By our own rule, a cell is partly crystallised if its cations' strongest Bragg peak is over half a perfect crystal's. Glassy ones have 0.15 to 0.4 of it, and some lie between.", "The hybrid's gaps of these glasses can miss those of real films by about 2 eV either way. Silica's is 9.9 eV against a measured 8.9 (Afanas'ev and Stesmans, 2000), and MgO's barriers on GaN are 2.3 eV for holes and 0.1 for electrons, against a measured 1.2 and 2.8 (Supardan and colleagues, 2019)."], "quench_ps": 15.0, "partly_crystallised": false, "density_g_cm3": 3.224, "optical_permittivity_zz": 3.402, "gap_ev": {"r2scan": 3.768, "hse06": 5.015, "dielectric_dependent_pbe0": 6.229, "dielectric_dependent_pbe0_with_vibrations": 5.97}, "cations": {"Ge": {"anions_around": 4.214, "median_bond_angstrom": 1.753}, "Ti": {"anions_around": 4.905, "median_bond_angstrom": 1.865}}, "largest_force_left_ev_angstrom": 0.039, "structure_from_learned_potential": {"lattice_angstrom": [[11.692, 0.0, 0.0], [0.0, 11.692, 0.0], [0.0, 0.0, 11.692]], "sites_fractional": [["O", 0.1576, 0.6619, 0.9347], ["Ge", 0.1612, 0.2231, 0.2872], ["Ti", 0.7647, 0.3151, 0.028], ["O", 0.1461, 0.7877, 0.1452], ["Ge", 0.4359, 0.0631, 0.9244], ["O", 0.1923, 0.9927, 0.4284], ["O", 0.466, 0.2205, 0.2635], ["Ge", 0.7665, 0.0581, 0.1154], ["O", 0.7676, 0.5223, 0.6823], ["O", 0.1582, 0.1953, 0.5639], ["Ti", 0.3971, 0.7617, 0.3609], ["O", 0.1475, 0.5502, 0.1491], ["O", 0.6092, 0.9424, 0.5553], ["Ti", 0.2623, 0.384, 0.8193], ["O", 0.9831, 0.8723, 0.7293], ["O", 0.2048, 0.688, 0.6866], ["O", 0.7987, 0.2936, 0.2078], ["O", 0.4221, 0.1321, 0.0549], ["O", 0.9888, 0.0161, 0.5609], ["Ti", 0.6978, 0.6126, 0.0232], ["O", 0.58, 0.4117, 0.3067], ["O", 0.0271, 0.7725, 0.5074], ["Ti", 0.433, 0.3595, 0.321], ["O", 0.0969, 0.1423, 0.9987], ["O", 0.1047, 0.3082, 0.8242], ["O", 0.2358, 0.378, 0.6581], ["O", 0.7634, 0.32, 0.6246], ["Ti", 0.6992, 0.7158, 0.2894], ["O", 0.5614, 0.6682, 0.9608], ["O", 0.7789, 0.9284, 0.0441], ["O", 0.9352, 0.0168, 0.8767], ["Ti", 0.7255, 0.4292, 0.268], ["Ti", 0.0736, 0.2948, 0.9909], ["Ti", 0.5073, 0.7882, 0.8789], ["O", 0.4031, 0.9619, 0.6595], ["O", 0.4157, 0.3789, 0.4774], ["O", 0.99, 0.3748, 0.597], ["O", 0.7463, 0.3622, 0.8785], ["Ti", 0.3275, 0.8285, 0.6518], ["O", 0.6093, 0.2901, 0.0691], ["Ti", 0.4956, 0.0468, 0.5652], ["O", 0.7445, 0.5753, 0.3184], ["O", 0.0993, 0.0802, 0.7398], ["O", 0.3598, 0.4356, 0.2004], ["O", 0.4889, 0.9247, 0.9486], ["O", 0.3594, 0.7654, 0.8137], ["Ti", 0.3005, 0.2968, 0.5431], ["Ge", 0.2545, 0.6542, 0.8232], ["O", 0.9711, 0.6516, 0.7289], ["O", 0.8221, 0.3753, 0.4014], ["Ti", 0.7633, 0.1591, 0.6023], ["Ge", 0.9439, 0.0226, 0.7176], ["O", 0.242, 0.1058, 0.2381], ["O", 0.8181, 0.7845, 0.3676], ["Ti", 0.8236, 0.6657, 0.7546], ["Ti", 0.8596, 0.4395, 0.5392], ["O", 0.2559, 0.2959, 0.3772], ["Ge", 0.7058, 0.3981, 0.7423], ["O", 0.2977, 0.0666, 0.8695], ["O", 0.7262, 0.4778, 0.1051], ["Ti", 0.1354, 0.0322, 0.5661], ["Ti", 0.0578, 0.2613, 0.6751], ["O", 0.5736, 0.8077, 0.7455], ["O", 0.8568, 0.0763, 0.2337], ["O", 0.6035, 0.1605, 0.6258], ["Ti", 0.0603, 0.7656, 0.6556], ["Ge", 0.5367, 0.181, 0.1371], ["O", 0.7195, 0.7165, 0.1357], ["O", 0.9, 0.5786, 0.4934], ["Ge", 0.4934, 0.2395, 0.7372], ["O", 0.1874, 0.892, 0.6371], ["O", 0.3965, 0.196, 0.6254], ["Ti", 0.1473, 0.0449, 0.8897], ["Ge", 0.1504, 0.67, 0.2381], ["O", 0.7891, 0.1636, 0.0129], ["Ge", 0.8657, 0.8927, 0.9278], ["Ge", 0.2321, 0.4319, 0.1296], ["Ge", 0.1, 0.7826, 0.0037], ["O", 0.018, 0.6575, 0.3024], ["O", 0.143, 0.3108, 0.1632], ["O", 0.4196, 0.0673, 0.4313], ["O", 0.0231, 0.2103, 0.3391], ["Ge", 0.3094, 0.0193, 0.3407], ["O", 0.77, 0.7489, 0.6219], ["O", 0.3646, 0.8929, 0.2858], ["Ti", 0.6986, 0.8714, 0.6692], ["O", 0.5342, 0.1276, 0.8308], ["O", 0.7798, 0.8243, 0.8245], ["O", 0.9171, 0.1798, 0.6907], ["O", 0.1578, 0.8984, 0.9333], ["Ge", 0.9327, 0.7024, 0.4164], ["O", 0.5448, 0.7288, 0.3278], ["O", 0.9528, 0.7853, 0.988], ["O", 0.794, 0.1517, 0.4562], ["O", 0.3766, 0.7771, 0.515], ["O", 0.9373, 0.3413, 0.0164], ["O", 0.7898, 0.0111, 0.6804], ["O", 0.2772, 0.6698, 0.3159], ["Ti", 0.8678, 0.2041, 0.3221], ["O", 0.7882, 0.6111, 0.9], ["O", 0.6266, 0.0652, 0.1699], ["O", 0.3255, 0.5267, 0.8282], ["O", 0.2126, 0.3973, 0.984], ["O", 0.3778, 0.2925, 0.8301], ["O", 0.5591, 0.3747, 0.7292]]}, "structure_after_r2scan": {"lattice_angstrom": [[11.623, 0.272, -0.04], [0.272, 12.115, 0.184], [-0.04, 0.184, 11.5]], "sites_fractional": [["O", 0.1825, 0.6711, 0.9423], ["Ge", 0.1624, 0.2225, 0.2833], ["Ti", 0.7632, 0.315, 0.0266], ["O", 0.1478, 0.7787, 0.1561], ["Ge", 0.4248, 0.0667, 0.9331], ["O", 0.1957, 0.0081, 0.4288], ["O", 0.483, 0.2201, 0.2688], ["Ge", 0.7761, 0.0604, 0.1095], ["O", 0.7605, 0.5189, 0.6774], ["O", 0.1579, 0.1964, 0.5717], ["Ti", 0.3988, 0.7617, 0.358], ["O", 0.1538, 0.5476, 0.1516], ["O", 0.6076, 0.9509, 0.5661], ["Ti", 0.2603, 0.385, 0.8115], ["O", 0.9847, 0.8745, 0.727], ["O", 0.2051, 0.6907, 0.6854], ["O", 0.7949, 0.2923, 0.2077], ["O", 0.4212, 0.142, 0.0589], ["O", 0.9913, 0.0255, 0.5586], ["Ti", 0.6927, 0.6101, 0.0215], ["O", 0.5806, 0.4136, 0.306], ["O", 0.0185, 0.7734, 0.5043], ["Ti", 0.4391, 0.3546, 0.3179], ["O", 0.0829, 0.1458, 0.0047], ["O", 0.1063, 0.3033, 0.8196], ["O", 0.2393, 0.3834, 0.6494], ["O", 0.7585, 0.3215, 0.6202], ["Ti", 0.7016, 0.711, 0.2815], ["O", 0.5524, 0.6751, 0.969], ["O", 0.793, 0.9312, 0.0487], ["O", 0.9403, 0.0089, 0.8796], ["Ti", 0.726, 0.4297, 0.2678], ["Ti", 0.0716, 0.295, 0.9892], ["Ti", 0.4983, 0.8001, 0.8918], ["O", 0.3894, 0.965, 0.654], ["O", 0.4159, 0.3691, 0.4744], ["O", 0.9853, 0.3699, 0.5999], ["O", 0.7459, 0.3664, 0.8751], ["Ti", 0.3266, 0.8319, 0.6477], ["O", 0.608, 0.2911, 0.0623], ["Ti", 0.4889, 0.0508, 0.57], ["O", 0.7391, 0.572, 0.3159], ["O", 0.0967, 0.0755, 0.7432], ["O", 0.3635, 0.4211, 0.1876], ["O", 0.4628, 0.9267, 0.9655], ["O", 0.3669, 0.7594, 0.8053], ["Ti", 0.2971, 0.2958, 0.5392], ["Ge", 0.2654, 0.6518, 0.8201], ["O", 0.9674, 0.6577, 0.7263], ["O", 0.8258, 0.3787, 0.4], ["Ti", 0.7609, 0.1639, 0.6039], ["Ge", 0.9448, 0.0218, 0.7177], ["O", 0.2476, 0.1106, 0.2319], ["O", 0.8209, 0.7723, 0.3575], ["Ti", 0.8179, 0.6617, 0.7476], ["Ti", 0.8562, 0.4395, 0.5384], ["O", 0.2529, 0.292, 0.3741], ["Ge", 0.6987, 0.3982, 0.7364], ["O", 0.2848, 0.0784, 0.8794], ["O", 0.7225, 0.4746, 0.1019], ["Ti", 0.1385, 0.0361, 0.5697], ["Ti", 0.0509, 0.2523, 0.6788], ["O", 0.5761, 0.838, 0.769], ["O", 0.8617, 0.0782, 0.2336], ["O", 0.6026, 0.162, 0.6309], ["Ti", 0.0579, 0.7672, 0.6544], ["Ge", 0.5415, 0.1842, 0.1341], ["O", 0.7265, 0.7116, 0.1255], ["O", 0.8978, 0.5767, 0.499], ["Ge", 0.4934, 0.2349, 0.738], ["O", 0.1819, 0.8889, 0.6295], ["O", 0.3942, 0.1936, 0.626], ["Ti", 0.1371, 0.0464, 0.9015], ["Ge", 0.1594, 0.6585, 0.244], ["O", 0.7978, 0.1682, 0.0098], ["Ge", 0.8744, 0.887, 0.9294], ["Ge", 0.2312, 0.4282, 0.122], ["Ge", 0.1129, 0.7838, 0.0093], ["O", 0.0321, 0.6375, 0.3163], ["O", 0.1432, 0.3129, 0.1582], ["O", 0.4245, 0.0633, 0.4269], ["O", 0.0242, 0.2095, 0.3352], ["Ge", 0.3128, 0.02, 0.3374], ["O", 0.7532, 0.7515, 0.626], ["O", 0.3587, 0.8928, 0.2855], ["Ti", 0.7011, 0.8799, 0.6804], ["O", 0.5248, 0.1172, 0.8324], ["O", 0.7905, 0.8232, 0.826], ["O", 0.9106, 0.1772, 0.696], ["O", 0.1639, 0.9046, 0.9506], ["Ge", 0.9362, 0.6924, 0.4172], ["O", 0.5469, 0.7314, 0.3206], ["O", 0.966, 0.7794, 0.9864], ["O", 0.7895, 0.1579, 0.4548], ["O", 0.3832, 0.7784, 0.5146], ["O", 0.9353, 0.3453, 0.0153], ["O", 0.7913, 0.0137, 0.6802], ["O", 0.2896, 0.6631, 0.319], ["Ti", 0.8684, 0.2001, 0.3194], ["O", 0.7793, 0.6103, 0.8947], ["O", 0.6332, 0.0668, 0.1581], ["O", 0.3259, 0.5211, 0.8215], ["O", 0.2029, 0.4008, 0.9756], ["O", 0.3753, 0.2904, 0.8291], ["O", 0.5536, 0.3672, 0.7303]]}, "run_times": ["r²SCAN and HSE06 on the channel's crystal in our DFT code (4 atoms): 11 s on 16 vCPUs (Intel Xeon).", "melt, quench and vibrations of the glass with PET-MAD, 6 runs (105 atoms): 1,888 to 2,292 s each on 4 vCPUs (AMD EPYC).", "r²SCAN relaxation of the glass in our DFT code, 6 runs (105 atoms): 163 to 594 s each on 16 vCPUs (AMD EPYC, Intel Xeon).", "levels of the glass in our DFT code, once with HSE06 and twice with dielectric-dependent PBE0, 6 runs (105 atoms): 386 to 1,176 s each on 16 vCPUs (AMD EPYC, Intel Xeon).", "melt and quench of the insulator on the channel with PET-MAD, 10 runs (291 atoms): 1,417 to 1,939 s each on 16 vCPUs (AMD EPYC).", "r²SCAN relaxation of the stack in our DFT code, 10 runs (381 atoms): 364 to 1,526 s each on 16 vCPUs (AMD EPYC, Intel Xeon)."]}